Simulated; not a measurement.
{"step": "EtCpH* → (EtCp)* + H*", "abbreviations": {"EtCpH": "1-ethylcyclopentadiene, C7H10", "EtCp": "ethylcyclopentadienyl, C7H9"}, "face": "Ni₂Al₃(10-11)", "about": "Part of a network of reactions for the thermal atomic layer deposition of Ni2Al3 on itself. The slab was cut from the crystal at rev-vdW-DF2's lattice (a = 4.023, c = 4.895 Å), and is 8.5 Å thick, with its lowest 56% of atoms held and Al outermost. In rev-vdW-DF2 it had the lowest surface energy of 27 endings of 9 low-index faces that aren't polar, each in its smallest cell, at chemical potentials midway between those of the film's equilibria with its two neighbouring solids. In rev-vdW-DF2's tests of this slab with Cl, CO and an adatom, a finer k-mesh than the energies' moved an energy of adsorption by up to 0.01 eV (0.9%), a wider cell (where the site was the same) by 0.01 eV (0.9%), and more held layers by 0.04 eV (2.9%), where the percentages are of those energies' mean size.", "method": "Plane-wave PAW DFT in our DFT code. rev-vdW-DF2 made the structures and vibrations, from starts that learned potentials proposed, and r²SCAN+rVV10, optB88-vdW and RPBE are single points on those structures. optB88-vdW is close kin to rev-vdW-DF2, so their agreement shows little, and RPBE has no dispersion, so it binds large fragments too weakly. A star marks what is adsorbed. Each fragment is alone in its cell on a clean face, where a film that grows is crowded and rough. Energies are electronic, with no zero-point energy unless they say so. The slab is Al60Ni30, with its lowest 50 atoms held, in a cell of 1.21 nm² by 27.5 Å, with a dipole correction. Its k-mesh is 2×2 shifted for structures and 3×3 for energies, which are extrapolated from a Gaussian smearing of 0.2 eV. Each energy had a search for lower electronic states. rev-vdW-DF2's also tested for a magnet, and the other methods have spin only where it found one. Wavenumbers are with the slab held still, so by the reduced mass the stretch of a bond to one of its atoms is too low, by up to about half where that atom is much the lighter. Reactants and products are each at their lowest found, and apart, from runs that aren't among those timed here. Free molecules and solids were relaxed in rev-vdW-DF2 too, in cells and meshes of their own, and each method has one cutoff for them and the slab. Atoms count as bonded within 1.22 times the sum of their covalent radii plus 0.1 Å, and hollows of different stacking aren't told apart.", "search": "The learned potential PET-MAD began 18 scans and 40 guesses with the bonds half made, and refined the lowest, which it also tried at 24 other places. Another learned potential climbed from 32 copies of the lowest tops. DFT tried 3 of the lowest paths, and a lower one may exist. Moves between sites and conformers are taken to be faster than the step. One calculator jumped between all these structures, which is the likely cause of any warning on its trajectory's energy.", "known_errors": ["Against 15 barriers of small molecules on Ru, Rh, Ir and NiAl, derived from measurements (three are those of functionals that match molecular beams, one of them RPBE), the mean absolute error was 0.41 eV (46% of the mean size) in rev-vdW-DF2, 0.50 (55%) in r²SCAN+rVV10, 0.35 (39%) in optB88-vdW and 0.16 (18%) in RPBE. On average rev-vdW-DF2 put the 7 from the gas 0.56 eV (77%) too low, the 5 splittings on the surface 0.29 eV (31%) too low and the 3 recombinations 0.28 eV (22%) too high. In rev-vdW-DF2, 29 differences between them of over 0.2 eV (0.87 on average) were 58% off, and 86% had the right sign. So rev-vdW-DF2 missed our pass mark (0.2 eV and 25%, with differences under 50% off and 85% right in sign). RPBE met it. Trends between faces are barely tested. No measured case had a halogen, a precursor or a large ligand, or was on Mo or a silicide.", "A random 162 steps were searched again on PET-MAD alone, about three times as hard and from another seed. In rev-vdW-DF2 its top was over 0.1 eV lower (about 14% of a typical barrier) in 24, and that much higher in 11. Only 10 of the lower ones were converged saddles that lead to the products, and those were at most 0.5 eV lower.", "As a test of the program alone, VASP made r²SCAN+rVV10 single points on the same structures for 1099 steps of smaller fragments without spin. Its barriers differed from our DFT code's by a mean 0.004 eV (0.6% of their mean size), and by at most 0.03."], "outcome": "The top is a saddle that was converged on DFT's forces, with a negative curvature along its mode. DFT relaxations from its two sides gave the structures before and after it. Those could stop at 0.05 eV/Å, so either may be a shelf and no true minimum.", "top_above_the_reactants_eV": {"rev-vdW-DF2": 0.6, "r²SCAN+rVV10": 0.63, "optB88-vdW": 0.56, "RPBE": 0.48, "range": "0.15 eV, 26% of their mean size (0.07 eV without RPBE)"}, "top_above_the_free_molecule_eV": {"rev-vdW-DF2": -1.39, "r²SCAN+rVV10": -1.47, "optB88-vdW": -1.48, "RPBE": -0.26, "range": "1.22 eV, 106% of their mean size (0.09 eV without RPBE)", "signs": "agree"}, "reaction_energy_eV": {"rev-vdW-DF2": -0.25, "r²SCAN+rVV10": -0.23, "optB88-vdW": -0.32, "RPBE": -0.26, "range": "0.09 eV, 34% of their mean size (0.09 eV without RPBE)", "signs": "agree"}, "rates": {"about": "By transition-state theory, at kT/h over the highest in free energy of the top and the two sides, with no tunnelling, diffusion or count of equivalent paths. Where two fragments meet, a constant is per site, and is to be multiplied by both coverages. The adsorbate's atoms vibrate harmonically on a rigid slab, with imaginary modes and those under 50 cm⁻¹ raised to that, which understates the entropy of what is loosely bound.", "°C": [200, 300, 400], "forward": {"rev-vdW-DF2_zero_point_change_to_the_top_eV": -0.15, "rev-vdW-DF2_prefactor_over_the_top_at_300_°C_per_s": "2.5e+13", "log10_rate_constant_per_s": {"rev-vdW-DF2": [8.5, 9.4, 10.1], "r²SCAN+rVV10": [8.1, 9.1, 9.8], "optB88-vdW": [8.9, 9.7, 10.3], "RPBE": [9.8, 10.5, 11.0], "range": [1.7, 1.4, 1.2], "range_without_RPBE": [0.8, 0.6, 0.5]}}, "backward": {"rev-vdW-DF2_zero_point_change_to_the_top_eV": 0.01, "rev-vdW-DF2_prefactor_over_the_top_at_300_°C_per_s": "1.8e+13", "log10_rate_constant_per_s": {"rev-vdW-DF2": [4.0, 5.6, 6.8], "r²SCAN+rVV10": [3.9, 5.5, 6.7], "optB88-vdW": [3.7, 5.4, 6.6], "RPBE": [5.3, 6.7, 7.7], "range": [1.6, 1.3, 1.1], "range_without_RPBE": [0.3, 0.2, 0.2]}}, "from_the_gas": {"about": "Of an ideal gas that is trapped at every collision, and then either leaves or takes this step, on 15 sites a nm².", "collisions_per_site_and_s_at_10_Pa": [8300.0, 7600.0, 7000.0], "log10_chance_per_collision": {"rev-vdW-DF2": [0.0, 0.0, 0.0], "r²SCAN+rVV10": [0.0, 0.0, 0.0], "optB88-vdW": [0.0, 0.0, 0.0], "RPBE": [-1.5, -2.1, -2.5], "range": [1.5, 2.1, 2.5], "range_without_RPBE": [0.0, 0.0, 0.0]}}}, "in_rev-vdW-DF2": {"apart": {"EtCpH*": "C to 1 Al (×4)", "(EtCp)*": "C to 1 Al (×3)", "H*": "H to 1 Al"}, "along_the_path": {"before": {"eV_against_the_top_on_the_structures_mesh": -0.48, "parting_C15–H17_Å": 1.14, "bonded": "C to 1 Al (×2)"}, "top": {"eV_against_the_top_on_the_structures_mesh": 0.0, "parting_C15–H17_Å": 1.67, "bonded": "C to 1 Al (×2); H to 1 Al"}, "after": {"eV_against_the_top_on_the_structures_mesh": -0.3, "parting_C15–H17_Å": 2.61, "bonded": "C to 1 Al (×2); H to 1 Al"}}, "at_the_top": {"bonds_to_the_slab_Å": {"C11–Al(s)": [2.09], "C13–Al(s)": [2.14], "H17–Al(s)": [1.68]}, "own_bonds_Å": {"C1–C5": 1.53, "C5–C8": 1.5, "C8–C9": 1.38, "C9–C11": 1.46, "C11–C13": 1.53, "C8–C15": 1.44, "C13–C15": 1.45}, "bader_charge_e": -1.5, "bader_charges_e": {"C1": 0.03, "C5": 0.05, "C8": -0.03, "C9": -0.07, "C11": -0.52, "C13": -0.48, "C15": -0.02}, "work_function_eV": {"clean": 3.87, "with_it": 3.58}, "largest_move_of_a_slab_atom_Å": 0.37, "wavenumbers_cm-1": "654i 45 59 90 119 142 199 234 271 327 378 428 537 600 611 708 755 770 776 822 835 880 897 915 982 989 1035 1054 1066 1144 1200 1209 1245 1278 1309 1359 1364 1415 1446 1450 1490 1553 2870 2919 2930 2951 2982 2991 3012 3065 3094", "structure_Å": "C1 0.00 0.00 3.98; H2 0.69 -0.49 4.69; H3 0.54 0.16 3.04; H4 -0.26 0.99 4.39; C5 -1.25 -0.84 3.75; H6 -1.94 -0.31 3.07; H7 -1.82 -0.94 4.70; C8 -1.01 -2.20 3.18; C9 0.19 -2.78 2.81; H10 1.17 -2.32 2.95; C11 0.00 -4.08 2.17; H12 0.62 -4.90 2.56; C13 -1.51 -4.31 2.22; H14 -1.85 -5.26 2.65; C15 -2.07 -3.11 2.83; H16 -3.04 -3.11 3.33; H17 -2.85 -2.13 1.72; Al(s) 0.61 -3.87 0.18; Al(s) -2.18 -4.64 0.22; Al(s) -2.82 -1.73 0.09"}}, "notes": ["No barrier was sought between the gas and its adsorbed state."], "run_times": ["a search for a fragment's poses with the learned potential PET-MAD (107 atoms): 1,052 s on 16 vCPUs (Intel Xeon).", "a search for a step's saddles with the learned potential PET-MAD (107 atoms): 1,240 s on 16 vCPUs (Intel Xeon).", "rev-vdW-DF2 search for a saddle and its ends in our DFT code, with the learned potential PET-MAD choosing the steps (107 atoms): 1,092 s on 16 vCPUs (Intel Xeon).", "rev-vdW-DF2 relaxation of a slab in our DFT code (90 atoms): 31 s on 16 vCPUs (AMD EPYC).", "rev-vdW-DF2 single point on a slab in our DFT code, with a search for lower electronic states, 3 runs (90 to 107 atoms): 22 to 662 s each on 16 vCPUs (AMD EPYC, Intel Xeon).", "r²SCAN+rVV10 single point on a slab in our DFT code, with a search for lower electronic states, 2 runs (90 to 107 atoms): 209 to 482 s each on 16 vCPUs (Intel Xeon).", "optB88-vdW single point on a slab in our DFT code, with a search for lower electronic states, 2 runs (90 to 107 atoms): 62 to 123 s each on 16 vCPUs (AMD EPYC, Intel Xeon).", "RPBE single point on a slab in our DFT code, with a search for lower electronic states, 2 runs (90 to 107 atoms): 65 to 205 s each on 16 vCPUs (Intel Xeon).", "searches for saddles and their ends with a learned potential, and not DFT (107 atoms): 14 s on one shared H100.", "rev-vdW-DF2 force constants of an adsorbate by finite differences in our DFT code, 3 runs (107 atoms): 485 to 2,001 s each on 16 vCPUs (AMD EPYC, Intel Xeon)."]}